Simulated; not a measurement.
{"series": "In through openings in monolayer 1T-HfS₂", "what_changes": "the opening", "about": "These values are gathered from the members' own records, and the series may have further members that aren't given here. A pair of members is compared in the methods that have both. The methods disagree on it if two put it in opposite orders, each by more than any stated margin, and it's otherwise too close to tell if one is within that margin. Signs are counted likewise. A percentage is null where the mean size is within the margin. Agreement between methods doesn't show that they're right.", "quantities": [{"quantity": "the barrier for one neutral atom to pass through, from where it lands on the upper face (0 where it falls into the opening; a low one can hide a deep trap, as it leaves out the energy to get away), in eV", "methods_and_checks": ["Plane-wave PAW DFT in our DFT code, on a neutral, free-standing sheet. r²SCAN+rVV10 (in TaS₂ and NbS₂, rev-vdW-DF2) relaxed the minima and paths, which the learned potential PET-MAD-S 1.6 proposed, and the other functionals are single points at its structures. The barriers are unchecked, as we found no measured one for a metal's passage through a known opening. Against related measurements, mostly on supported sheets or bulk crystals, r²SCAN+rVV10 missed two of our marks. Taking a top under the free atom's energy plus 0.3 eV as passable, it gave 4 of 5 reported outcomes (3 of them inferred with DFT's help), but not the only one that was blocked, Au at bilayer silica. For K on graphene it gave a binding 46% (0.46 eV) stronger, and a height just over 7% lower, than those on graphite, against marks of 25% and 7%. It met our marks on 6 bond lengths in graphene's holes (1.2% off on average; 4 are EXAFS fits of N-doped carbon powders) and on adatoms' sites and magnetism (5 of 6 right, but not Co's site). The search can miss a lower path or minimum. A second one, with other random starts and twice the effort, moved 5 of 58 random cases' barriers by over 0.1 eV: one down by 0.4 eV (53%), and four up by 8 to 14%. Another learned potential led DFT to a barrier over 0.1 eV lower in 2 of 27 (by 4 to 5%), and to such a deeper minimum in 1 of 28 (by 7% of its binding). Cells about twice as large moved 10 barriers by 0.05 eV on average (1.5% of their mean, but 45% of the smallest), and their binding energies by up to 7%, though the cases that depend most on the k-mesh weren't among them. In 4 cases VASP, on the same structures, differed by up to 0.02 eV in the barrier (at most 8%) and up to 0.13 eV in the binding energy (29% of that one)."], "members": [{"member": "no defect", "note": "The finer k-mesh moved r²SCAN+rVV10's barrier from 5.31 to 5.75 eV, so it probably depends on the cell's size too. On that mesh the guest leaves a band partly filled, which at this coverage costs an energy that a lone atom wouldn't pay.", "r²SCAN+rVV10": 5.75, "HSE06+rVV10": 5.76, "rev-vdW-DF2": 5.45, "RPBE": 5.42}, {"member": "one S vacancy in the upper face", "r²SCAN+rVV10": 3.88, "HSE06+rVV10": 3.95, "rev-vdW-DF2": 3.73, "RPBE": 3.8}, {"member": "two S vacancies, one in each face and as close as they can be", "note": "In r²SCAN+rVV10 the cell's moment is 1 μB at the upper landing and 3 at the top, so the barrier assumes that the spin changes freely on the way.", "r²SCAN+rVV10": 1.54, "HSE06+rVV10": 1.43, "rev-vdW-DF2": 1.75, "RPBE": 2.13}], "agreement": {"margin": 0.1, "all methods": {"on_each_member's_sign": {"disagree": 0}, "on_each_pair's_order": {"disagree": 0}}, "HSE06+rVV10 against r²SCAN+rVV10": {"on_each_member's_sign": {"disagree": 0}, "on_each_pair's_order": {"disagree": 0}, "mean_difference": -0.01, "mean_absolute_difference_as_percent_of_the_mean_size": 1.7, "mean_absolute_difference_in_changes_between_members_as_percent_of_their_mean_size": 4.3}, "rev-vdW-DF2 against r²SCAN+rVV10": {"on_each_member's_sign": {"disagree": 0}, "on_each_pair's_order": {"disagree": 0}, "mean_difference": -0.08, "mean_absolute_difference_as_percent_of_the_mean_size": 5.9, "mean_absolute_difference_in_changes_between_members_as_percent_of_their_mean_size": 12.1}, "RPBE against r²SCAN+rVV10": {"on_each_member's_sign": {"disagree": 0}, "on_each_pair's_order": {"disagree": 0}, "mean_difference": 0.06, "mean_absolute_difference_as_percent_of_the_mean_size": 9.0, "mean_absolute_difference_in_changes_between_members_as_percent_of_their_mean_size": 21.9}}}, {"quantity": "the atom's binding energy in the deepest minimum that was found at the opening with the sheet's atoms in their places, from the free atom (positive where it binds), in eV", "methods_and_checks": ["Plane-wave PAW DFT in our DFT code, on a neutral, free-standing sheet. r²SCAN+rVV10 (in TaS₂ and NbS₂, rev-vdW-DF2) relaxed the minima and paths, which the learned potential PET-MAD-S 1.6 proposed, and the other functionals are single points at its structures. The barriers are unchecked, as we found no measured one for a metal's passage through a known opening. Against related measurements, mostly on supported sheets or bulk crystals, r²SCAN+rVV10 missed two of our marks. Taking a top under the free atom's energy plus 0.3 eV as passable, it gave 4 of 5 reported outcomes (3 of them inferred with DFT's help), but not the only one that was blocked, Au at bilayer silica. For K on graphene it gave a binding 46% (0.46 eV) stronger, and a height just over 7% lower, than those on graphite, against marks of 25% and 7%. It met our marks on 6 bond lengths in graphene's holes (1.2% off on average; 4 are EXAFS fits of N-doped carbon powders) and on adatoms' sites and magnetism (5 of 6 right, but not Co's site). The search can miss a lower path or minimum. A second one, with other random starts and twice the effort, moved 5 of 58 random cases' barriers by over 0.1 eV: one down by 0.4 eV (53%), and four up by 8 to 14%. Another learned potential led DFT to a barrier over 0.1 eV lower in 2 of 27 (by 4 to 5%), and to such a deeper minimum in 1 of 28 (by 7% of its binding). Cells about twice as large moved 10 barriers by 0.05 eV on average (1.5% of their mean, but 45% of the smallest), and their binding energies by up to 7%, though the cases that depend most on the k-mesh weren't among them. In 4 cases VASP, on the same structures, differed by up to 0.02 eV in the barrier (at most 8%) and up to 0.13 eV in the binding energy (29% of that one)."], "members": [{"member": "no defect", "note": "The finer k-mesh moved r²SCAN+rVV10's barrier from 5.31 to 5.75 eV, so it probably depends on the cell's size too. On that mesh the guest leaves a band partly filled, which at this coverage costs an energy that a lone atom wouldn't pay.", "r²SCAN+rVV10": 2.23, "HSE06+rVV10": 2.21, "rev-vdW-DF2": 2.28, "RPBE": 1.76}, {"member": "one S vacancy in the upper face", "r²SCAN+rVV10": 2.44, "HSE06+rVV10": 2.56, "rev-vdW-DF2": 2.3, "RPBE": 1.75}, {"member": "two S vacancies, one in each face and as close as they can be", "r²SCAN+rVV10": 2.41, "HSE06+rVV10": 2.5, "rev-vdW-DF2": 2.36, "RPBE": 1.81}], "agreement": {"margin": 0.1, "all methods": {"on_each_member's_sign": {"disagree": 0}, "on_each_pair's_order": {"agree": 0, "disagree": 0}}, "HSE06+rVV10 against r²SCAN+rVV10": {"on_each_member's_sign": {"disagree": 0}, "on_each_pair's_order": {"agree": 2, "disagree": 0, "too_close_to_tell": 1}, "mean_difference": 0.0633, "mean_absolute_difference_as_percent_of_the_mean_size": 3.2, "mean_absolute_difference_in_changes_between_members_as_percent_of_their_mean_size": 66.7}, "rev-vdW-DF2 against r²SCAN+rVV10": {"on_each_member's_sign": {"disagree": 0}, "on_each_pair's_order": {"agree": 0, "disagree": 0}, "mean_difference": -0.0467, "mean_absolute_difference_as_percent_of_the_mean_size": 3.4, "mean_absolute_difference_in_changes_between_members_as_percent_of_their_mean_size": 90.5}, "RPBE against r²SCAN+rVV10": {"on_each_member's_sign": {"disagree": 0}, "on_each_pair's_order": {"agree": 0, "disagree": 0}, "mean_difference": -0.587, "mean_absolute_difference_as_percent_of_the_mean_size": 24.9, "mean_absolute_difference_in_changes_between_members_as_percent_of_their_mean_size": 104.8}}}]}